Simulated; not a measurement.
{"formula": "Ti2Ge", "space_group": "Pnma", "property": "vacancy", "of": {"defect": "Ge vacancy", "charge": 0}, "method": {"name": "r²SCAN supercell, relaxed in a fixed cell", "program": "dft", "known_error": "In 25 pure metals the vacancy's energy was 0.3 eV from the measured one on average and up to 1.1 eV off; no alloy or metallic compound was checked, and of magnetic compounds only two oxides, whose O vacancies were 0.3 and 0.9 eV too high."}, "caution": "The crystal's structure or ground state is in some doubt; see the notes after the results.", "structure": {"cell": {"a": 5.416, "b": 4.279, "c": 8.23}, "sites": [["Ti", "4c", 0.1069, 0.25, 0.1929], ["Ti", "4c", 0.1547, 0.25, 0.5379], ["Ge", "4c", 0.184, 0.25, 0.864]], "relaxed_in": "r²SCAN", "starting_structure": "a calculated one from the Open Quantum Materials Database"}, "values": {"formation_energy_with_its_atom_put_in_its_element_eV": null, "element_as": null, "change_of_net_moment_muB": null}, "ground_state": {"method": "r²SCAN", "program": "dft", "energy_above_hull_meV_per_atom": 68, "magnetic_order": "antiferromagnetic", "kind_of_order_is_decided_in_this_method": false}, "notes_on_the_results": {"notes": ["Its energy isn't settled. It changes the moments of atoms over 5.0 Å away by up to 1.0 μB, so the supercell has left the crystal's magnetic state. In a supercell of 48 atoms that repeats every 9.9 Å, the calculation gave 3.42 eV for the vacancy, against Ge (space group Fd-3m). The cell's net moment changed by 7.10 μB. A lone vacancy's energy in this crystal may be very different, so nothing here counts as a value. A learned potential (PET-OMat) gave DFT its first guess.", "The remaining notes are on the crystal's structure and ground state.", "The crystal lies 68 meV per atom above another structure of this formula, one from Alexandria in space group P-62m.", "The magnetic order is undecided, since the lowest states are too close to rank with confidence. DFT often gives a metal weak moments that the real one lacks, so this one's may not be real."]}, "run_times": {"this_property": ["The learned potential PET-OMat, relaxations of a supercell with a vacancy (47 atoms, 1 defect position): 34 s on 16 vCPUs (AMD EPYC).", "r²SCAN relaxation in a fixed cell, with its SCF unconverged (47 atoms, 3×3×3 k-mesh, spin-polarised, 4 steps): 50 min on 16 vCPUs (Intel Xeon).", "r²SCAN relaxation in a fixed cell (47 atoms, 3×3×3 k-mesh, spin-polarised, 11 steps): 1.9 h on 32 vCPUs (Intel Xeon).", "r²SCAN relaxation in a fixed cell, 2 runs (3×3×3 k-mesh, spin-polarised): 16 min (47 atoms, 6 steps) and 34 min (48 atoms, 5 steps) on 16 vCPUs.", "r²SCAN single point, 4 runs (spin-polarised): from 32 s (12 atoms, 864 k-points) to 15 min (47 atoms, 6×6×6 k-mesh) on 16 vCPUs, summing to 30 min.", "r²SCAN single point (12 atoms, 108 k-points, spin-polarised): 64 s on 4 vCPUs (Intel Xeon).", "Together these used 95 vCPU-hours.", "Its runs, timed or not, include those on the perfect crystal, but not any shared ones behind its element's energy."]}}